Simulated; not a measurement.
{"formula": "SrAl2O4", "space_group": "P6_3", "property": "Pockels effect", "method": {"name": "r²SCAN perturbation theory for χ⁽²⁾, the Raman tensors, the Born charges and the vibrations at Γ, in a clamped cell at 0 K and at low optical frequency", "program": "The DFT code, with our own scripts for combining those by Veithen, Gonze and Ghosez's formula", "known_error": "In our tests on ten bulk crystals with gaps over 1.5 eV in r²SCAN, a main entry was typically 16% from the measured one and 0.6 to 1.3 times it, but three or four times off against films of AlN and GaN, and other entries were rougher."}, "notes": ["r is in Voigt's notation, with x along a and z along c. Symmetry gives the entries that aren't listed, and all change sign in the inverted crystal.", "Each largest value is over all polarisations of the light and directions of the field. The field's sense, which isn't given, is the one that makes r positive, and its parts' signs follow that.", "A field E changes the refractive index n by −n³rE/2.", "The remaining notes are on the crystal's structure and ground state.", "A real form can lie above another if it is made at high pressure or temperature. DFT can also misrank two forms, as r²SCAN puts rutile above anatase, and hcp Co above bcc.", "The gap in r²SCAN is typically 20 to 30% too narrow, by our tests."], "caution": "Some of these results are doubtful; see the notes after them.", "structure": {"cell": {"a": 8.903, "c": 8.402}, "sites": [["Sr", "2a", 0, 0, 0], ["Sr", "2b", "1/3", "2/3", 0.0166], ["Sr", "2b", "1/3", "2/3", 0.4787], ["Al", "6c", 0.016, 0.3392, 0.3125], ["Al", "6c", 0.02, 0.3364, 0.7049], ["O", "6c", 0.0937, 0.5515, 0.2401], ["O", "6c", 0.0945, 0.3676, 0.5083], ["O", "6c", 0.1112, 0.2309, 0.2207], ["O", "6c", 0.2083, 0.4183, 0.8214]], "relaxed_in": "r²SCAN", "starting_structure": "a calculated one from the Materials Project"}, "values": {"largest_r_pm_per_V": 0.64, "largest_n3r_pm_per_V": 2.9, "largest_n3r_over_the_permittivity_along_the_field_pm_per_V": 0.29, "of_the_largest_r": {"light_polarised": "at θ = 43° from z, at any φ", "field": "at θ = 61° from z and at the light's φ plus 113°", "electrons_part_pm_per_V": -0.02, "ions_part_pm_per_V": 0.66, "clamped_permittivity_along_the_field": 10.1, "vibrations_that_give_most": [{"frequency_cm-1": 75, "part_pm_per_V": 0.48, "kinetic_energy": "54% on O and 37% on Sr"}, {"frequency_cm-1": 80, "part_pm_per_V": 0.33, "kinetic_energy": "89% on Sr"}, {"frequency_cm-1": 100, "part_pm_per_V": 0.23, "kinetic_energy": "60% on Sr and 31% on O"}]}, "r_pm_per_V": {"r41": 0.51, "r33": -0.39, "r13": -0.22, "r51": 0.22}, "electrons_parts_pm_per_V": {"r41": 0.0, "r33": 0.07, "r13": -0.01, "r51": -0.01}, "ions_parts_pm_per_V": {"r41": 0.51, "r33": -0.46, "r13": -0.21, "r51": 0.23}, "refractive_indices_for_light_polarised": {"across c": 1.664, "along c": 1.653}}, "measured": ["Measured on Sr(AlO2)2 (P21): refractive index 1.663 (at 589 nm, greatest principal value).", "Measured on Sr(AlO2)2 (P21): refractive index 1.649 (at 589 nm, least principal value)."], "ground_state": {"method": "r²SCAN", "program": "dft", "energy_above_hull_meV_per_atom": 7, "magnetic_order": "none"}, "notes_on_the_results": {"notes": ["The electrons' response keeps r²SCAN's own gap, which is about 4.8 eV on its k-mesh, though a mesh can miss the band edges. The cell is clamped, as above its acoustic resonances, so the part that a piezoelectric strain adds is left out.", "An error of 0.06 eV/Å² in the force constants could change the largest r by up to about 0.10 pm/V.", "The product n³r is largest for about the same light and field as r.", "The ratio of n³r to the clamped permittivity along the field is largest for about the same light and field as r.", "The remaining notes are on the crystal's structure and ground state.", "The crystal lies 7 meV per atom above another structure of this formula, a measured one (COD 2002284) in space group P2_1."]}, "run_times": {"this_property": ["r²SCAN DFPT Raman tensors and χ⁽²⁾ with their ground state (42 atoms, 2×2×2 k-mesh, 4×4×4 k-mesh for the field's response in a reduced basis): 23 min on 16 vCPUs (AMD EPYC).", "r²SCAN DFPT Γ-point phonons, permittivity and Born charges with their ground state (42 atoms, 3×3×3 k-mesh): 11 min on 16 vCPUs (AMD EPYC).", "Together these used 9.0 vCPU-hours."]}}